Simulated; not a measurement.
{"formula": "BiBO3", "space_group": "P2_1/c", "property": "shifts of the vibrations at Γ with pressure", "method": {"name": "harmonic modes at Γ, from force constants by perturbation theory in r²SCAN, in cells with 2% less and more volume, with the shape and atoms relaxed", "program": "The DFT code, with our own scripts for the modes and their slopes", "known_error": "In our tests on 14 insulators without moments, half of 62 measured slopes, all under 10 cm⁻¹ per GPa, were met within 0.4, and nine in ten within 1.1."}, "notes": ["A Grüneisen parameter is −d ln ν/d ln V, and a slope is that times the frequency over the bulk modulus, both at zero pressure and 0 K.", "In our tests, two codes' Grüneisen parameters differed by up to 0.15 for lines above 170 cm⁻¹, and mostly by up to 0.4 for those from 90 to 150, and none under 90 was compared. For a line near 90 cm⁻¹ that pressure softens fast, they were −5.9 and −4.4.", "Polar modes are taken at their transverse frequencies.", "The cell's angles change too, so the axes' changes needn't add up to the volume's.", "The vibrations are calculated without spin–orbit coupling, which can shift them with such heavy atoms.", "The remaining notes are on the crystal's structure and ground state.", "With spin–orbit coupling a gap in r²SCAN is usually too narrow, so it needn't be nearer the real one than the gap without."], "values": {"highest_mode_slope_cm-1_per_GPa": 6.2, "highest_mode_gruneisen_parameter": 0.3, "least_gruneisen_parameter_of_modes_from_50_cm-1": null, "modes": [{"frequency_cm-1": 56, "symmetry": "Ag", "allowed_in": "Raman", "gruneisen_parameter": 0.8, "slope_cm-1_per_GPa": 0.8, "kinetic_energy_and_motion": "Bi 93%"}, {"frequency_cm-1": 61, "symmetry": "Bg", "allowed_in": "Raman", "gruneisen_parameter": -0.8, "slope_cm-1_per_GPa": -0.8, "kinetic_energy_and_motion": "Bi 75%, O 23%"}, {"frequency_cm-1": 77, "symmetry": "Au", "allowed_in": "infrared", "gruneisen_parameter": 0.7, "slope_cm-1_per_GPa": 0.9, "kinetic_energy_and_motion": "Bi 87%"}, {"frequency_cm-1": 79, "symmetry": "Bu", "allowed_in": "infrared", "gruneisen_parameter": 0.9, "slope_cm-1_per_GPa": 1.1, "kinetic_energy_and_motion": "Bi 84%"}, {"frequency_cm-1": 88, "symmetry": "Ag", "allowed_in": "Raman", "gruneisen_parameter": 1.3, "slope_cm-1_per_GPa": 1.9, "kinetic_energy_and_motion": "Bi 90%"}, {"frequency_cm-1": 93, "symmetry": "Bg", "allowed_in": "Raman", "gruneisen_parameter": 1.0, "slope_cm-1_per_GPa": 1.5, "kinetic_energy_and_motion": "Bi 90%"}, {"frequency_cm-1": 99, "symmetry": "Ag", "allowed_in": "Raman", "gruneisen_parameter": 1.7, "slope_cm-1_per_GPa": 2.8, "kinetic_energy_and_motion": "Bi 71%, O 25%"}, {"frequency_cm-1": 107, "symmetry": "Au", "allowed_in": "infrared", "gruneisen_parameter": 0.7, "slope_cm-1_per_GPa": 1.2, "kinetic_energy_and_motion": "Bi 65%, O 33%"}, {"frequency_cm-1": 116, "symmetry": "Bu", "allowed_in": "infrared", "gruneisen_parameter": -0.1, "slope_cm-1_per_GPa": -0.2, "kinetic_energy_and_motion": "O 70%, Bi 22%"}, {"frequency_cm-1": 130, "symmetry": "Bg", "allowed_in": "Raman", "gruneisen_parameter": 0.7, "slope_cm-1_per_GPa": 1.5, "kinetic_energy_and_motion": "Bi 73%, O 26%"}, {"frequency_cm-1": 141, "symmetry": "Ag", "allowed_in": "Raman", "gruneisen_parameter": 1.4, "slope_cm-1_per_GPa": 3.2, "kinetic_energy_and_motion": "O 66%, Bi 22%; shifts BO₃ groups"}, {"frequency_cm-1": 141, "symmetry": "Bg", "allowed_in": "Raman", "gruneisen_parameter": 0.6, "slope_cm-1_per_GPa": 1.3, "kinetic_energy_and_motion": "O 55%, Bi 38%"}, {"frequency_cm-1": 145, "symmetry": "Bu", "allowed_in": "infrared", "gruneisen_parameter": -0.5, "slope_cm-1_per_GPa": -1.2, "kinetic_energy_and_motion": "O 87%; turns BO₃ groups"}, {"frequency_cm-1": 152, "symmetry": "Au", "allowed_in": "infrared", "gruneisen_parameter": 0.5, "slope_cm-1_per_GPa": 1.3, "kinetic_energy_and_motion": "O 90%"}, {"frequency_cm-1": 171, "symmetry": "Ag", "allowed_in": "Raman", "gruneisen_parameter": 0.92, "slope_cm-1_per_GPa": 2.6, "kinetic_energy_and_motion": "O 87%; turns BO₃ groups"}, {"frequency_cm-1": 176, "symmetry": "Bg", "allowed_in": "Raman", "gruneisen_parameter": 1.73, "slope_cm-1_per_GPa": 5.0, "kinetic_energy_and_motion": "O 87%; shifts BO₃ groups"}, {"frequency_cm-1": 178, "symmetry": "Bu", "allowed_in": "infrared", "gruneisen_parameter": null, "slope_cm-1_per_GPa": null, "kinetic_energy_and_motion": "O 82%; stretches Bi–O"}, {"frequency_cm-1": 189, "symmetry": "Au", "allowed_in": "infrared", "gruneisen_parameter": 0.44, "slope_cm-1_per_GPa": 1.4, "kinetic_energy_and_motion": "O 65%, Bi 28%"}, {"frequency_cm-1": 200, "symmetry": "Au", "allowed_in": "infrared", "gruneisen_parameter": 0.59, "slope_cm-1_per_GPa": 1.9, "kinetic_energy_and_motion": "O 75%, Bi 21%"}, {"frequency_cm-1": 203, "symmetry": "Ag", "allowed_in": "Raman", "gruneisen_parameter": 0.22, "slope_cm-1_per_GPa": 0.8, "kinetic_energy_and_motion": "O 90%; turns BO₃ groups"}, {"frequency_cm-1": 226, "symmetry": "Au", "allowed_in": "infrared", "gruneisen_parameter": 1.43, "slope_cm-1_per_GPa": 5.3, "kinetic_energy_and_motion": "O 84%"}, {"frequency_cm-1": 228, "symmetry": "Bg", "allowed_in": "Raman", "gruneisen_parameter": 1.09, "slope_cm-1_per_GPa": 4.1, "kinetic_energy_and_motion": "O 89%"}, {"frequency_cm-1": 233, "symmetry": "Bu", "allowed_in": "infrared", "gruneisen_parameter": -1.32, "slope_cm-1_per_GPa": -5.1, "kinetic_energy_and_motion": "O 84%; shifts BO₃ groups"}, {"frequency_cm-1": 237, "symmetry": "Bu", "allowed_in": "infrared", "gruneisen_parameter": 1.15, "slope_cm-1_per_GPa": 4.5, "kinetic_energy_and_motion": "O 87%; turns BO₃ groups"}, {"frequency_cm-1": 251, "symmetry": "Ag", "allowed_in": "Raman", "gruneisen_parameter": 0.21, "slope_cm-1_per_GPa": 0.8, "kinetic_energy_and_motion": "O 89%; shifts BO₃ groups"}, {"frequency_cm-1": 286, "symmetry": "Ag", "allowed_in": "Raman", "gruneisen_parameter": 0.94, "slope_cm-1_per_GPa": 4.4, "kinetic_energy_and_motion": "O 85%; stretches Bi–O"}, {"frequency_cm-1": 293, "symmetry": "Bg", "allowed_in": "Raman", "gruneisen_parameter": 1.14, "slope_cm-1_per_GPa": 5.5, "kinetic_energy_and_motion": "O 87%; turns BO₃ groups"}, {"frequency_cm-1": 308, "symmetry": "Au", "allowed_in": "infrared", "gruneisen_parameter": 0.55, "slope_cm-1_per_GPa": 2.8, "kinetic_energy_and_motion": "O 85%; turns BO₃ groups"}, {"frequency_cm-1": 338, "symmetry": "Bg", "allowed_in": "Raman", "gruneisen_parameter": 0.76, "slope_cm-1_per_GPa": 4.2, "kinetic_energy_and_motion": "O 87%; turns BO₃ groups"}, {"frequency_cm-1": 351, "symmetry": "Ag", "allowed_in": "Raman", "gruneisen_parameter": 0.49, "slope_cm-1_per_GPa": 2.8, "kinetic_energy_and_motion": "O 88%; stretches Bi–O"}, {"frequency_cm-1": 365, "symmetry": "Bu", "allowed_in": "infrared", "gruneisen_parameter": 0.29, "slope_cm-1_per_GPa": 1.8, "kinetic_energy_and_motion": "O 87%; stretches Bi–O"}, {"frequency_cm-1": 391, "symmetry": "Bg", "allowed_in": "Raman", "gruneisen_parameter": 0.17, "slope_cm-1_per_GPa": 1.1, "kinetic_energy_and_motion": "O 82%, B 15%; stretches Bi–O"}, {"frequency_cm-1": 419, "symmetry": "Au", "allowed_in": "infrared", "gruneisen_parameter": 0.24, "slope_cm-1_per_GPa": 1.7, "kinetic_energy_and_motion": "O 79%, B 17%; stretches Bi–O"}, {"frequency_cm-1": 571, "symmetry": "Au", "allowed_in": "infrared", "gruneisen_parameter": 0.51, "slope_cm-1_per_GPa": 4.8, "kinetic_energy_and_motion": "O 93%; bends BO₃ groups"}, {"frequency_cm-1": 575, "symmetry": "Bu", "allowed_in": "infrared", "gruneisen_parameter": 0.37, "slope_cm-1_per_GPa": 3.5, "kinetic_energy_and_motion": "O 91%; bends BO₃ groups"}, {"frequency_cm-1": 576, "symmetry": "Ag", "allowed_in": "Raman", "gruneisen_parameter": 0.31, "slope_cm-1_per_GPa": 2.9, "kinetic_energy_and_motion": "O 89%; bends BO₃ groups"}, {"frequency_cm-1": 589, "symmetry": "Bg", "allowed_in": "Raman", "gruneisen_parameter": 0.45, "slope_cm-1_per_GPa": 4.4, "kinetic_energy_and_motion": "O 89%; bends BO₃ groups"}, {"frequency_cm-1": 621, "symmetry": "Ag", "allowed_in": "Raman", "gruneisen_parameter": 0.1, "slope_cm-1_per_GPa": 1.0, "kinetic_energy_and_motion": "O 92%; bends BO₃ groups"}, {"frequency_cm-1": 622, "symmetry": "Au", "allowed_in": "infrared", "gruneisen_parameter": 0.07, "slope_cm-1_per_GPa": 0.7, "kinetic_energy_and_motion": "O 90%; bends BO₃ groups"}, {"frequency_cm-1": 634, "symmetry": "Bu", "allowed_in": "infrared", "gruneisen_parameter": 0.12, "slope_cm-1_per_GPa": 1.3, "kinetic_energy_and_motion": "O 88%; bends BO₃ groups"}, {"frequency_cm-1": 635, "symmetry": "Bg", "allowed_in": "Raman", "gruneisen_parameter": 0.17, "slope_cm-1_per_GPa": 1.8, "kinetic_energy_and_motion": "O 87%; bends BO₃ groups"}, {"frequency_cm-1": 718, "symmetry": "Bu", "allowed_in": "infrared", "gruneisen_parameter": -0.03, "slope_cm-1_per_GPa": -0.4, "kinetic_energy_and_motion": "B 77%, O 22%; bends BO₃ groups"}, {"frequency_cm-1": 726, "symmetry": "Ag", "allowed_in": "Raman", "gruneisen_parameter": -0.03, "slope_cm-1_per_GPa": -0.4, "kinetic_energy_and_motion": "B 77%, O 23%; bends BO₃ groups"}, {"frequency_cm-1": 728, "symmetry": "Au", "allowed_in": "infrared", "gruneisen_parameter": 0.03, "slope_cm-1_per_GPa": 0.4, "kinetic_energy_and_motion": "B 74%, O 26%; bends BO₃ groups"}, {"frequency_cm-1": 733, "symmetry": "Bg", "allowed_in": "Raman", "gruneisen_parameter": 0.02, "slope_cm-1_per_GPa": 0.3, "kinetic_energy_and_motion": "B 70%, O 30%; bends BO₃ groups"}, {"frequency_cm-1": 935, "symmetry": "Au", "allowed_in": "infrared", "gruneisen_parameter": 0.18, "slope_cm-1_per_GPa": 2.8, "kinetic_energy_and_motion": "O 100%; stretches B–O symmetrically"}, {"frequency_cm-1": 938, "symmetry": "Bu", "allowed_in": "infrared", "gruneisen_parameter": 0.2, "slope_cm-1_per_GPa": 3.1, "kinetic_energy_and_motion": "O 100%; stretches B–O symmetrically"}, {"frequency_cm-1": 940, "symmetry": "Ag", "allowed_in": "Raman", "gruneisen_parameter": 0.22, "slope_cm-1_per_GPa": 3.4, "kinetic_energy_and_motion": "O 100%; stretches B–O symmetrically"}, {"frequency_cm-1": 942, "symmetry": "Bg", "allowed_in": "Raman", "gruneisen_parameter": 0.21, "slope_cm-1_per_GPa": 3.3, "kinetic_energy_and_motion": "O 99%; stretches B–O symmetrically"}, {"frequency_cm-1": 1192, "symmetry": "Au", "allowed_in": "infrared", "gruneisen_parameter": 0.23, "slope_cm-1_per_GPa": 4.6, "kinetic_energy_and_motion": "B 76%, O 24%; stretches B–O antisymmetrically"}, {"frequency_cm-1": 1213, "symmetry": "Bu", "allowed_in": "infrared", "gruneisen_parameter": 0.33, "slope_cm-1_per_GPa": 6.6, "kinetic_energy_and_motion": "B 75%, O 25%; stretches B–O antisymmetrically"}, {"frequency_cm-1": 1218, "symmetry": "Ag", "allowed_in": "Raman", "gruneisen_parameter": 0.32, "slope_cm-1_per_GPa": 6.5, "kinetic_energy_and_motion": "B 73%, O 26%; stretches B–O antisymmetrically"}, {"frequency_cm-1": 1224, "symmetry": "Bg", "allowed_in": "Raman", "gruneisen_parameter": 0.2, "slope_cm-1_per_GPa": 4.0, "kinetic_energy_and_motion": "B 75%, O 24%; stretches B–O antisymmetrically"}, {"frequency_cm-1": 1232, "symmetry": "Ag", "allowed_in": "Raman", "gruneisen_parameter": 0.34, "slope_cm-1_per_GPa": 7.0, "kinetic_energy_and_motion": "B 75%, O 25%; stretches B–O antisymmetrically"}, {"frequency_cm-1": 1245, "symmetry": "Bu", "allowed_in": "infrared", "gruneisen_parameter": 0.24, "slope_cm-1_per_GPa": 4.9, "kinetic_energy_and_motion": "B 73%, O 27%; stretches B–O antisymmetrically"}, {"frequency_cm-1": 1253, "symmetry": "Bg", "allowed_in": "Raman", "gruneisen_parameter": 0.32, "slope_cm-1_per_GPa": 6.6, "kinetic_energy_and_motion": "B 73%, O 27%; stretches B–O antisymmetrically"}, {"frequency_cm-1": 1271, "symmetry": "Au", "allowed_in": "infrared", "gruneisen_parameter": 0.3, "slope_cm-1_per_GPa": 6.2, "kinetic_energy_and_motion": "B 74%, O 25%; stretches B–O antisymmetrically"}], "bulk_modulus_GPa": 61, "percent_change_of_axes_for_1_percent_of_volume": {"a": 0.25, "b": 0.24, "c": 0.42}}, "structure": {"cell": {"a": 6.616, "b": 5.052, "c": 8.321, "beta": 109.25}, "sites": [["Bi", "4e", 0.2414, 0.2395, 0.1237], ["B", "4e", 0.2895, 0.7472, 0.8878], ["O", "4e", 0.1651, 0.6229, 0.4663], ["O", "4e", 0.2614, 0.0223, 0.363], ["O", "4e", 0.4296, 0.615, 0.3281]], "relaxed_in": "r²SCAN", "starting_structure": "a measured one from the Crystallography Open Database"}, "ground_state": {"method": "r²SCAN", "program": "dft", "energy_above_hull_meV_per_atom": 0, "magnetic_order": "none"}, "notes_on_the_results": {"notes": ["The line at 178 cm⁻¹ moves too unevenly on the two sides to have a single slope. Squeezing and stretching give Grüneisen parameters of 2.28 and 1.00. Any other figure for such a line is the mean of the two sides', and counts as no value.", "A separate calculation of its harmonic spectrum, by frozen waves, found no imaginary mode at its own wavevectors.", "The remaining notes are on the crystal's structure and ground state.", "Without spin–orbit coupling, a wide gap in r²SCAN of an oxide of Bi is typically within about 10% of the measured edge of absorption."]}, "run_times": {"this_property": ["r²SCAN relaxation in a fixed cell, 7 runs (20 atoms, 150 k-points): from 11 s (1 step) to 35 s (7 steps) on 16 vCPUs (AMD EPYC), summing to 3.0 min.", "r²SCAN DFPT Γ-point phonons with their ground state, 3 runs (20 atoms, 36 k-points): 17 to 41 s each on 16 vCPUs, summing to 83 s.", "Together these used 70 vCPU-minutes."]}}